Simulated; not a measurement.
{"formula": "AgTiO(PO4)", "space_group": "C2/c", "property": "elastic stiffness", "method": {"name": "r²SCAN, from the stresses under strains of about 1% with the atoms relaxed, at 0 K", "program": "dft", "known_error": "In our tests of r²SCAN on semiconductors and insulators without moments, the bulk modulus was typically 6% from the measured one (167 crystals), and the shear modulus 4%, mostly too high (57)."}, "notes": ["The constants are the independent ones, in Voigt's notation, with x along a and y in the plane of a and b.", "The first three moduli are a polycrystal's, as Hill's means of Reuss's and Voigt's bounds, and they give the sound speeds and the Debye temperature. The hydrostatic bulk modulus is a single crystal's, in the limit of zero pressure. The minimum conductivity is Cahill's estimate of what vibrations alone would carry in the same solid fully disordered, at high temperature, and isn't the crystal's.", "An elastically stable crystal can still have unstable vibrations.", "The remaining notes are on the crystal's structure and ground state.", "r²SCAN puts Cu's and Ag's filled d levels too high, so such a compound's gap is typically 0.8 to 1.5 eV too narrow, and can close."], "caution": "Some of these results are doubtful; see the notes after them.", "structure": {"cell": {"a": 6.736, "b": 8.623, "c": 7.138, "beta": 115.73}, "sites": [["Ag", "4e", 0, 0.3269, 0.25], ["Ti", "4a", 0, 0, 0], ["P", "4e", 0, 0.6813, 0.25], ["O", "4e", 0, 0.0626, 0.25], ["O", "8f", 0.0853, 0.2158, 0.6233], ["O", "8f", 0.1859, 0.4256, 0.8972]], "relaxed_in": "r²SCAN", "starting_structure": "a calculated one from the Alexandria database"}, "values": {"bulk_modulus_GPa": 122, "shear_modulus_GPa": 36.7, "young_modulus_GPa": 100.0, "poisson_ratio": 0.36, "elastically_stable": true, "elastic_constants_GPa": {"C11": 145, "C12": 97.4, "C13": 62.9, "C22": 275, "C23": 102, "C33": 224, "C44": 9.0, "C55": 93.1, "C66": 42.6, "C15": 27.8, "C25": 6.9, "C35": -26.0, "C46": 12.0}, "density_g_per_cm3": 4.74, "hydrostatic_bulk_modulus_GPa": 114, "bulk_modulus_bounds_GPa": [114, 130], "shear_modulus_bounds_GPa": [18.9, 54.4], "universal_anisotropy_index": 9.5, "bulk_over_shear_modulus": 3.33, "young_moduli_along_x_y_z_GPa": [96.6, 192, 166], "linear_compressibilities_along_x_y_z_per_TPa": [5.51, 0.81, 2.43], "longitudinal_sound_speed_km_per_s": 6.01, "transverse_sound_speed_km_per_s": 2.78, "mean_sound_speed_km_per_s": 3.13, "debye_temperature_K": 411, "minimum_lattice_thermal_conductivity_W_per_m_K": 1.3}, "ground_state": {"method": "r²SCAN", "program": "dft", "energy_above_hull_meV_per_atom": 27, "magnetic_order": "none"}, "notes_on_the_results": {"notes": ["The crystal is so anisotropic that its polycrystal's shear modulus, and what follows from that, is only a rough guide.", "The remaining notes are on the crystal's structure and ground state.", "Another structure of this formula, one from the Materials Project in space group Pna2_1, lies 10 meV per atom below the crystal."]}, "run_times": {"this_property": ["r²SCAN relaxation in a fixed cell for the elastic constants, 9 runs (16 atoms, 96 k-points): from 7 s to 22 s (both of those: 6 steps) on 16 vCPUs, summing to 2.2 min."]}}